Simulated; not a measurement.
{"formula": "PtCuAu2", "space_group": "P4/mmm", "property": "plasma frequency and Fermi velocity", "method": {"name": "r²SCAN", "program": "The DFT code and BoltzTraP2 26.3.1", "known_error": "In our tests on 28 metals, its plasma frequencies missed the measured ones by 13% in the median and were mostly too high, most of all in the magnets Fe and FeSn, at 1.7 and 2.6 times the measured."}, "notes": ["BoltzTraP2 interpolated the bands from 755 irreducible k-points. The sums over the Fermi surface are at 300 K, without spin–orbit coupling. The plasma frequency is Drude's, unscreened. All electrons are taken to have one mean free path λ, which isn't calculated. Correlations that make electrons heavier are left out."], "values": {"plasma_frequency_eV": 6.89, "rms_fermi_velocity_1e5_m_per_s": 7.63, "resistivity_times_mean_free_path_1e-16_ohm_m2": 8.99, "lowest_plasma_frequency_eV": 6.8, "highest_plasma_frequency_eV": 6.94, "resistivity_times_mean_free_path_along_best_axis_1e-16_ohm_m2": 8.6, "resistivity_times_mean_free_path_along_worst_axis_1e-16_ohm_m2": 9.19}, "structure": {"cell": {"a": 3.963, "c": 3.955}, "sites": [["Pt", "1a", 0, 0, 0], ["Cu", "1c", 0.5, 0.5, 0], ["Au", "2e", 0, 0.5, 0.5]], "relaxed_in": "r²SCAN", "starting_structure": "a calculated one from the Alexandria database"}, "ground_state": {"method": "r²SCAN", "program": "dft", "energy_above_hull_meV_per_atom": 56, "magnetic_order": "none"}, "notes_on_the_results": {"notes": ["The plasma frequency is 6.94 eV in the ab plane and 6.80 along c, with a root mean square of 6.89. On their own k-mesh, these sums have 0.48 states per eV and atom at the Fermi level.", "The resistivity times λ is 9.19 × 10⁻¹⁶ Ω m² in the ab plane and 8.60 along c, with a harmonic mean of 8.99."]}, "run_times": {"this_property": ["r²SCAN single point with band energies, 5 runs (4 atoms, 686 k-points): from 10 s (bands at 120 k-points) to 24 s (bands at 320 k-points) on 4 vCPUs, summing to 78 s.", "BoltzTraP2, band interpolation and Boltzmann transport, 3 runs (4 atoms, 6 bands): from 12 s (120 irreducible k-points) to 17 s (755 irreducible k-points) on 4 vCPUs (Intel Xeon), summing to 43 s.", "Together these used 8.1 vCPU-minutes."]}}